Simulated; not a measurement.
{"formula": "Ca3AgSn3", "space_group": "C2/m", "property": "electric field gradients and quadrupole couplings", "method": {"name": "r²SCAN", "program": "dft", "known_error": "In our tests on 74 crystals, 83 quadrupole couplings of various elements lay typically 10% from the measured ones, and within 25% four times in five, though small ones can be far off."}, "notes": ["The gradients are for atoms at rest. Vzz is the tensor's principal value of largest size. A coupling is the size of eQVzz/h, for the isotope's tabulated quadrupole moment Q (Stone, IAEA, INDC(NDS)-0833, 2021). A site's number counts its element's sites in the structure's order.", "Spin–orbit coupling is left out, which can move the gradients at and beside Sn. In our tests it moved some heavy elements' by next to nothing, and Bi's in Bi₂Se₃ by over half."], "caution": "Some of these results are doubtful; see the notes after them.", "values": {"sites": {"Ca1": {"Vzz_1e21_V_per_m2": 1.09, "asymmetry": 0.31, "Vzz_axis": "at 55° to its shortest bond (to Ag)", "isotope": "43Ca", "quadrupole_coupling_size_MHz": 1.07, "highest_NQR_line_MHz": 0.227}, "Ca2": {"Vzz_1e21_V_per_m2": -0.53, "asymmetry": 0.54, "Vzz_axis": "at 90° to its shortest bond (to Sn)", "isotope": "43Ca", "quadrupole_coupling_size_MHz": 0.524, "highest_NQR_line_MHz": 0.109}, "Ca3": {"Vzz_1e21_V_per_m2": 0.96, "asymmetry": 0.62, "Vzz_axis": "along b", "isotope": "43Ca", "quadrupole_coupling_size_MHz": 0.947, "highest_NQR_line_MHz": 0.195}, "Ag": {"Vzz_1e21_V_per_m2": 5.96, "asymmetry": 0.52}, "Sn1": {"Vzz_1e21_V_per_m2": 12.5, "asymmetry": 0.22}, "Sn2": {"Vzz_1e21_V_per_m2": -12.6, "asymmetry": 0.93}, "Sn3": {"Vzz_1e21_V_per_m2": 17.4, "asymmetry": 0.28}}}, "structure": {"cell": {"a": 11.376, "b": 4.757, "c": 15.361, "beta": 109.45}, "sites": [["Ca", "4i", 0.0408, 0, 0.3858], ["Ca", "4i", 0.0969, 0, 0.9197], ["Ca", "4i", 0.2375, 0, 0.2297], ["Ag", "4i", 0.2563, 0, 0.608], ["Sn", "4i", 0.3682, 0, 0.4536], ["Sn", "4i", 0.3838, 0, 0.924], ["Sn", "4i", 0.4725, 0, 0.7658]], "relaxed_in": "r²SCAN", "starting_structure": "a calculated one from the Alexandria database"}, "ground_state": {"method": "r²SCAN", "program": "dft", "energy_above_hull_meV_per_atom": 0, "magnetic_order": "none"}, "notes_on_the_results": {"notes": ["At Ag, Sn1, Sn2 and Sn3, a coarser mesh of k-points may change the gradient by up to a quarter, or by 0.04 × 10²¹ V/m² where it is small.", "Where the asymmetry is near 1, Vzz's sign and axis say little."]}, "run_times": {"this_property": ["r²SCAN single point with electric field gradients, 2 runs (14 atoms): 18 s (288 k-points) and 27 s (540 k-points) on 16 vCPUs (AMD EPYC)."]}}